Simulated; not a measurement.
{"formula": "TiNbVSn", "space_group": "F-43m", "property": "magnetic moments under pressure", "method": {"name": "r²SCAN, from cells of slightly less and more volume with the shape and atoms relaxed, at 0 K", "program": "dft", "known_error": "In our tests of r²SCAN on three strongly magnetic metals, the net moment's fall with pressure was within 12% of the measured one in two of them, but three times too small in YFe₂, and in 29 crystals whose d ln m/d ln V was 1 or more, another meta-GGA found no magnetic order in half, and typically differed by a factor of two in the rest."}, "notes": ["The values leave out spin–orbit coupling.", "The remaining notes are on the crystal's structure and ground state.", "r²SCAN can give a metal moments that are too large, or that the real one lacks, and can choose the wrong order."], "values": {"log_moment_slope_with_log_volume": 1.51, "hydrostatic_bulk_modulus_GPa": 135}, "structure": {"cell": {"a": 6.521}, "sites": [["Ti", "4a", 0, 0, 0], ["Nb", "4c", 0.25, 0.25, 0.25], ["V", "4b", 0.5, 0.5, 0.5], ["Sn", "4d", 0.75, 0.75, 0.75]], "relaxed_in": "r²SCAN", "starting_structure": "a calculated one from the Alexandria database"}, "ground_state": {"method": "r²SCAN", "program": "dft", "energy_above_hull_meV_per_atom": 42, "magnetic_order": "ferrimagnetic"}, "notes_on_the_results": {"notes": ["With 2% less and more volume (steps of 0.02 in ln V), and the shape and atoms relaxed, in the same magnetic order, the pressure changes by +2.81 and −2.58 GPa, which is a bulk modulus of 135 GPa.", "The integral of the spin density's size, which is 1.17 μB per atom, changes by −3.06% when squeezed and by +2.98% when stretched, so d ln m/d ln V is 1.51."]}, "run_times": {"this_property": ["r²SCAN relaxation in a fixed cell, 3 runs (4 atoms, 8×8×8 k-mesh, spin-polarised, 1 step): 10 to 11 s each on 4 vCPUs (Intel Xeon), summing to 32 s."]}}